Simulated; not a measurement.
{"formula": "SrSn(AsO4)2", "space_group": "C2/m", "property": "orbital make-up of the electronic states", "method": {"name": "r²SCAN, with Löwdin's projections of the states", "program": "our DFT code", "known_error": "In our tests on 61 crystals, our DFT code and VASP agreed within 0.05 eV on a centre and 1 point on a share nine times in ten, but another choice of orbitals often changes a share by 10 to 60% of itself, and typically moves a centre by 0.1 eV, or by 0.3 for an early metal's d and 0.7 for a metal's p."}, "notes": ["Our DFT code projects the states on free atoms' orbitals, made orthogonal by Löwdin's method, and our own script averages over energy, so counts and shares are approximate.", "A shell's centre is the mean energy of the middle 80% of its filled states, over all its element's atoms, and its marks are the means around their 10% and 90% points. Its count includes its share of the bonds, so a formally empty shell has one too.", "What a shell has below the lowest energy that is counted, as in the 2s bands of N, O and F, is left out, so its count can be short.", "Energies are from the valence-band top, and states are counted down to −12 eV, or −17 for Sn 5s and As 4s. A shell may have gaps between its marks, so its centre is a mean and needn't be a level. Weight in a distant band can pull a mark far out, and the centre too.", "The shares of the highest filled and the lowest empty state are means over any states that are degenerate with them. Those within 0.3 eV can differ, since a flatter band nearby can outweigh that state.", "The rest of the states lies in shells that aren't named, such as most elements' outer s, or in no orbital, as between the atoms. At the lowest empty state it is so large that the named shells are a poor description. Most metals' empty p shells aren't projected on, so their neighbours' counts and shares take in part of that weight.", "The empty d shell of Sr is projected on for the shares, and not for the counts.", "The d shell of Sr is wide enough to take in part of the neighbours' states, so its weight in the filled states can be too high.", "These states are calculated without spin–orbit coupling, which would split Sn 5p.", "The remaining notes are on the crystal's structure and ground state.", "The gap in r²SCAN is typically 20 to 30% too narrow, by our tests."], "values": {"filled_shells": {"Sn 5s": {"electrons_per_atom": 0.6, "centre_eV": -7.33, "lower_mark_eV": -9.5, "upper_mark_eV": -3.5}, "Sn 5p": {"electrons_per_atom": 0.9, "centre_eV": -4.81, "lower_mark_eV": -8.1, "upper_mark_eV": -2.3}, "As 4s": {"electrons_per_atom": 0.5, "centre_eV": -8.39, "lower_mark_eV": -9.4, "upper_mark_eV": -6.0}, "As 4p": {"electrons_per_atom": 1.2, "centre_eV": -4.51, "lower_mark_eV": -6.2, "upper_mark_eV": -2.4}, "O 2p": {"electrons_per_atom": 5.0, "centre_eV": -2.28, "lower_mark_eV": -6.0, "upper_mark_eV": -0.5}}, "shares_within_0.3_eV_of_the_valence_band_top_percent": {"O 2p": 97, "As 4p": 1, "the rest": 1}, "shares_within_0.3_eV_of_the_conduction_band_bottom_percent": {"O 2p": 22, "Sn 5s": 22, "As 4s": 15, "As 4p": 1, "the rest": 39}, "shares_of_the_highest_filled_state_percent": {"O 2p": 99, "the rest": 1}, "shares_of_the_lowest_empty_state_percent": {"Sn 5s": 21, "O 2p": 20, "As 4s": 14, "As 4p": 1, "the rest": 44}}, "structure": {"cell": {"a": 8.182, "b": 5.52, "c": 7.607, "beta": 93.35}, "sites": [["Sr", "2a", 0, 0, 0], ["Sn", "2c", 0, 0, 0.5], ["As", "4i", 0.3707, 0, 0.7181], ["O", "4i", 0.2455, 0, 0.5344], ["O", "4i", 0.2979, 0, 0.916], ["O", "8j", 0.0098, 0.2471, 0.296]], "relaxed_in": "r²SCAN", "starting_structure": "a calculated one, made by putting other elements into a structure from the Materials Project or the Crystallography Open Database and relaxing it with the learned potential PET-OMat"}, "ground_state": {"method": "r²SCAN", "program": "our DFT code", "energy_above_hull_meV_per_atom": 15, "magnetic_order": "none"}, "run_times": {"this_property": ["Our DFT code, r²SCAN single point with density of states, 2 runs (12 atoms, 144 k-points, 1,152-point k-mesh for the density of states): 22 to 36 s each on 16 vCPUs (AMD EPYC).", "Of these, the runs added for the analysis of the shells (methods run: r²SCAN) used 5.9 vCPU-minutes.", "Of these, the runs added for the analysis of the band edges (methods run: r²SCAN) used 9.6 vCPU-minutes.", "A calculation may also rest on runs that weren't added for it."]}}